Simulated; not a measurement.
{"formula": "Mg2Zn3Ga2", "space_group": "C2/m", "property": "relaxed structure and formation energy", "method": {"name": "r²SCAN", "program": "dft", "known_error": "On alloys and other crystals with few anions or none in our tests, it missed measured formation enthalpies by 0.05 eV per atom and volumes by 1.5% on average. Its competing phases and elements may have used any of our builds. Put on one zero, their energies agreed within 0.13 meV per atom in nine of ten, but about one magnetic run in fifty ended in another state."}, "notes": ["A learned potential took the relaxation's first steps, and DFT finished it. No distortion of lower symmetry was looked for, except any that an order of spins or orbitals brings, so the crystal may be unstable against one.", "The hull is built from a list of measured and predicted phases of these elements, in the same method. Most of those were relaxed by a learned potential and then loosely by DFT, which in a few left the potential's cell as it was.", "The states at the Fermi level are averaged over about 0.1 eV.", "A label such as Zn1 counts that element's sites, in the structure's order.", "The formation energy is relative to hcp Mg, hcp Zn and α-Ga.", "Our list of phases has no other structure of this formula, so none was compared."], "structure": {"cell": {"a": 9.36, "b": 4.114, "c": 6.461, "beta": 100.99}, "sites": [["Mg", "4i", 0.3869, 0, 0.6679], ["Zn", "2a", 0, 0, 0], ["Zn", "4i", 0.2994, 0, 0.1161], ["Ga", "4i", 0.0994, 0, 0.6663]], "relaxed_in": "r²SCAN", "before_relaxation": {"source": "a calculated one from the Alexandria database", "space_group": "C2/m", "cell": {"a": 9.435, "b": 4.076, "c": 6.697, "beta": 98.81}, "sites": [["Mg", "4i", 0.3881, 0, 0.6768], ["Zn", "2a", 0, 0, 0], ["Zn", "4i", 0.2995, 0, 0.1186], ["Ga", "4i", 0.0997, 0, 0.6558]]}}, "values": {"formation_energy_eV_per_atom": -0.057, "energy_above_hull_meV_per_atom": 84, "cohesive_energy_eV_per_atom": 1.99, "band_gap_eV": 0.0, "states_at_fermi_level_per_eV_per_atom": 0.25, "unenhanced_sommerfeld_coefficient_mJ_per_K2_per_mol_of_atoms": 0.59, "density_g_per_cm3": 5.22, "volume_Å3_per_atom": 17.44, "magnetic_order": "none", "dimensions_of_bonding": 3, "is_polar": false, "nearest_neighbours_Å": {"Zn–Ga": 2.51, "Mg–Ga": 2.69}, "neighbours": {"Mg": "5 Ga (1 at 2.69, 2 at 2.86 and 2 at 3.00 Å), 6 Zn at 3.00 to 3.19 Å and 1 Mg at 3.31 Å", "Zn1": "2 Ga at 2.51 Å (180° apart), 6 Zn (2 at 2.76 and 4 at 2.98 Å) and 4 Mg at 3.01 Å [distorted cuboctahedron]", "Zn2": "2 Ga at 2.57 Å, 5 Zn (2 at 2.61, 1 at 2.76 and 2 at 2.98 Å) and 4 Mg (1 at 3.00, 1 at 3.16 and 2 at 3.19 Å) [1 more Ga at 3.14 Å]", "Ga": "3 Zn (1 at 2.51 and 2 at 2.57 Å), 1 Ga at 2.56 Å and 5 Mg (1 at 2.69, 2 at 2.86 and 2 at 3.00 Å)"}, "lowest_mixture_of_other_formulas": [{"formula": "MgZn2", "space_group": "P6_3/mmc", "share_of_atoms": 0.441, "formation_energy_eV_per_atom": -0.165, "structure_is_from": "the Materials Project"}, {"formula": "Mg2Ga5", "space_group": "I4/mmm", "share_of_atoms": 0.4, "formation_energy_eV_per_atom": -0.137, "structure_is_from": "the Materials Project"}, {"formula": "Mg2Zn11", "space_group": "Pm-3", "share_of_atoms": 0.159, "formation_energy_eV_per_atom": -0.084, "structure_is_from": "the Materials Project"}], "energy_above_that_mixture_meV_per_atom": 84}, "notes_on_the_results": {"notes": ["No lower state came from starting with parallel spins."]}, "run_times": {"relaxation_and_ground_state": ["The learned potential PET-MAD, first guess at the structure, which DFT may not use (7 atoms): 12 s on 4 vCPUs (AMD EPYC).", "r²SCAN single point, 4 runs (7 atoms): from 8 s (72 k-points, spin-polarised) to 19 s (288 k-points, spin-polarised, light settings) on 4 vCPUs (AMD EPYC), summing to 53 s.", "r²SCAN single point (7 atoms, 768 k-points): 9 s on 16 vCPUs (AMD EPYC).", "r²SCAN relaxation (7 atoms, 360 k-points, 6 steps): 10 s on 16 vCPUs (AMD EPYC).", "r²SCAN single point with band energies (7 atoms, 400 k-points, bands at 533 k-points): 9 s on 16 vCPUs (AMD EPYC).", "Together these used 12 vCPU-minutes."]}}